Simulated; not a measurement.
{"film": "amorphous In–Ga oxide (In:Ga = 1:1)", "defect": "one H in an oxygen vacancy", "series": "Single H atoms in oxygen vacancies in amorphous In–Ga oxide (In:Ga = 1:1), from site to site", "method": "Plane-wave PAW DFT in our DFT code, at the one k-point (¼, ¼, ¼) and at the film's own fixed lattice. r²SCAN found the structures, with the middle of a smooth cutoff at 330 eV in the searches and then at 540 eV. HSE06, DD-PBE0 and HISS are single points at those structures, at 510 eV. DD-PBE0 has 1/ε∞ = 0.275 of exact exchange, by the film's calculated ε∞, and HISS is a double range-separated hybrid. An even number of electrons was relaxed without spin, and then tested for a lower magnetic state in r²SCAN, but in the hybrids only at saddles with a narrow gap. \"HSE06, relaxed\" is no single point, but has each structure converged again in HSE06. At each charge DFT relaxed starting structures about the site, and for a full shell that stayed there a learned potential proposed more. The lowest form at the site was taken, which needn't be the lowest in the cell. Where hops were searched, it then settled, step by step, into any lower minimum that it reaches with its electrons kept, either over less than 0.2 eV or, if that minimum is no hop away, by a way no higher than its lowest hop. Values are for the settled form unless they say otherwise. Only forms with the H on metal were searched, and a hydroxyl beside trapped electrons may lie lower. Further electrons count as the defect's if a metal within 4.2 Å of the H has a good share of them, so their trap may be a new bond beside it. Some starts at −1 moved metals or an O by 1 to 3 Å to make room for one, and how fast such a form arises is unknown. The learned potential followed up only the first round of those starts, and only where that gave a new or lower form. A formation energy has the Fermi level at the conduction edge, counts O from ½O₂ and H from ½H₂ at rest, and has Kumagai and Oba's correction for a charge's images. A level (q/q′) is the Fermi level at which those charges tie. Levels are counted from the same method's conduction edge in the perfect cell, with its atoms at rest, so a negative one is in the gap and a positive one in the band. That edge is at Γ, from a 2×2×2 mesh. Electrons that spread over more than a quarter of the atoms are the band's, and give no value. Atoms' shares and charges, lengths and harmonic wavenumbers are r²SCAN's. A free energy adds the ideal gas and three modes for each atom that comes or goes, and no other change in the film's vibrations or edges. To see whether the glass itself had relaxed, each full shell's form was undone, with any missing O put back in the best of up to 25 holes. A form one hop away wasn't, and may include such a gain. It's the end of one of the lowest few hops, and others may end lower. In, Ga and Zn count as bonded to O within 2.65, 2.35 and 2.5 Å, and to H within 2.45, 2.2 and 2.25. A bond to O is broken or made if it passes that by 0.15 Å on both sides. Coordinates are in Å from the O, the vacant site, the H or the middle of two H.", "film's_making": "The film is modelled by 8 cubic, periodic and stoichiometric cells of 180 atoms, with no surface and no hydrogen of their own. A learned potential cooled each from a melt, at 10 K/ps from 1,900 to 700 K, at no pressure. r²SCAN relaxed the cells to zero pressure, though a cube keeps a shear stress of about 1 GPa, and aged them: it put a vacancy (neutral, and +2) or a proton at each O, or a hydride beside each metal atom, relaxed, undid that and relaxed again, and kept any form that was over 0.04 eV lower with no O–O or metal–metal bond. A wider search can still find lower ones. A sputtered or ALD film isn't made so, and its structure may differ.", "known_errors": "At 34 sites r²SCAN's search was repeated with twice the effort and another seed. Of their 60 forms, 49 kept their energy within 0.05 eV. Seven came out lower, by up to 0.4 eV (about 30% of r²SCAN's gap), and four higher, by up to 0.75. Forms in five compositions were relaxed again in cells eight times as large, in r²SCAN at the lower cutoff and with no new search. Some bare vacancies then gave their electrons to the band, and fell by 0.4 to 1.5 eV (30% of r²SCAN's gap or more), so the small cell can hold forms that a film wouldn't. They were all three neutral ones whose filled level lay within 0.3 eV of the conduction edge, three of 13 from there to 0.7, and seven of nine at +1 within 0.6, but none of 13 deeper forms. With electrons kept at the defect, 39 levels moved by 0.05 eV (root mean square; 4% of that gap), and 81 formation energies by 0.06, but 20 others, in which more than five atoms move over 0.5 Å, by 0.18 (15%). At the same structures, 16 r²SCAN levels differed in VASP by 0.04 eV, and 40 formation energies by 0.07 (root mean squares; 3 and 5% of the gap). From each method's conduction edge, 29 levels lay on average 0.57 eV higher in r²SCAN than in the RPA with G₀W₀'s edge, and 0.40 higher in HSE06 (19 and 14% of G₀W₀'s gap). DD-PBE0's and HISS's differed from the RPA's by 2 and 5% of it (root mean squares), though their gaps are 17% wider. Those tests were made before starts that rearrange the film were added at −1. With about twice the starts, that form's energy then stayed within 0.05 eV at 11 of 16 sites, fell at two, by up to 0.7 eV (about half of r²SCAN's gap), and rose at three, by up to 0.5. In cells eight times as large, 20 forms with two electrons trapped beside one H were relaxed again too. Five of the nine whose filled level lay over r²SCAN's conduction edge or within 0.3 eV of it gave them to the band, but none of 11 deeper ones. With their electrons kept, their levels moved by 0.05 eV (root mean square; 3% of r²SCAN's gap). ", "lab_check": "We found no measured thermodynamic level or formation energy of this defect in an amorphous film, so those and their trends with composition are unchecked. In crystalline ZnO, r²SCAN makes H on an O site a shallow donor, as is observed. Five of hydrogen's harmonic wavenumbers in crystalline ZnO and In₂O₃ were 5.3% from measured ones in r²SCAN (root mean square, with the stretches' anharmonicity taken out), which just misses our bar of 5%. This defect's two were 8% low and 5% high. HSE06's gap of amorphous InGaZnO₄ is 21% under measured ones, and DD-PBE0's and HISS's are 8 to 9% over.", "cell": {"atoms": "In36 Ga36 O108", "side_Å": 13.26, "film's_density_g/cm³": 6.02}, "site": "cell 7, site 116 (Ga3), an O that was chosen at random, apart from its cell's others", "that_O_in_the_perfect_film": {"its_metals_(and_how_many_O_each_has)": "Ga at 1.85 Å (4 O), Ga at 1.88 Å (4 O), Ga at 2.04 Å (5 O)", "Bader_charge_e": -1.33, "electron's_potential_energy_over_the_mean_at_O_eV": -0.17, "atoms_within_3.5_Å_xyz": "O 0.00 0.00 0.00; Ga -1.03 1.27 -0.85; Ga 0.18 -0.21 1.86; Ga 1.67 -0.49 -1.06; O 2.37 -0.27 0.81; O 0.92 -2.12 -1.62; O -2.21 1.77 0.57; O 1.01 0.36 -2.70; O -2.01 0.36 -2.10; O -1.59 -0.52 2.45; O -0.14 2.81 -1.28; O 0.45 1.41 2.78; O 0.90 -1.76 2.59; Ga -2.94 0.41 1.54; O 2.01 2.58 0.79; In -2.36 -1.72 -1.81; O -3.25 -1.08 0.42"}, "cell's_gap_eV": {"r²SCAN": 1.74, "HSE06": 2.77, "DD-PBE0": 3.71, "HISS": 3.72, "HSE06, relaxed": 2.83}, "calculated_static_permittivity_in_the_correction": 12.9, "charges": [{"charge": "+1", "starting_structures": "28", "hydrogen_is": "H on metal", "hydrogen": [{"nearest_O_Å": 2.517, "its_metals": "Ga at 1.67 Å (3 O), Ga at 1.89 Å (4 O)", "Bader_charge_e": -0.48}], "from_the_chosen_site_Å": 0.44, "film's_change": {"furthest_move": "Ga by 0.82 Å", "move_over_0.5_Å": "1 Ga and 1 O", "bonds_broken": "1 Ga–O", "bonds_made": "2 Ga–O"}, "atoms_within_3.5_Å_xyz": "H 0.00 0.00 0.00; Ga 0.36 -0.21 1.61; Ga -0.56 1.14 -1.39; O -1.85 1.70 0.15; O 0.91 0.28 -2.36; O 2.51 -0.27 0.45; O -1.39 -0.52 2.17; Ga 2.21 -0.63 -1.39; O 0.69 1.42 2.46; Ga -2.67 0.43 1.15; O -1.85 0.34 -2.43; O 1.11 -1.74 2.30; O -3.02 -1.10 0.09; O 0.09 2.85 -1.64; O 1.42 -2.25 -1.94; O 2.19 2.55 0.40", "H's_wavenumbers_cm⁻¹": [1542, 926, 654], "formation_energy_eV": {"r²SCAN": 3.36, "HSE06": 3.42, "DD-PBE0": 3.86, "HISS": 4.09, "HSE06, relaxed": 3.44}, "of_which_the_images'_correction_in_r²SCAN_eV": 0.1, "to_add_for_a_free_energy_eV": {"for its H, against 0.05 bar of H₂": {"100 °C": 0.31}, "note": "Those two gases can't be in equilibrium together. In H₂, water sets a far lower potential for O, which wasn't calculated."}}, {"charge": "0", "starting_structures": "8, of which 4 gave electrons to the conduction band", "hydrogen_is": "H on metal", "hydrogen": [{"nearest_O_Å": 2.533, "its_metals": "Ga at 1.61 Å (3 O), Ga at 2.00 Å (5 O)", "Bader_charge_e": -0.48}], "trapped_electrons": {"of_the_highest_filled_level": "Ga with 3 O has 21% (and gains 0.46 e), In with 3 O has 13% (and gains 0.31 e)", "closest_of_those_metals": "Ga–In at 3.02 Å, against 3.37 in the perfect film"}, "from_the_chosen_site_Å": 1.14, "film's_change": {"furthest_move": "O by 3.68 Å", "move_over_0.5_Å": "4 O and 3 Ga", "bonds_broken": "1 In–O and 3 Ga–O", "bonds_made": "2 In–O and 4 Ga–O"}, "trapped_electrons'_Kohn–Sham_level_eV": {"r²SCAN": -1.32, "HSE06": -2.06, "DD-PBE0": -2.95, "HISS": -2.83, "HSE06, relaxed": -1.93}, "formation_energy_eV": {"r²SCAN": 5.28, "HSE06": 5.37, "DD-PBE0": 5.44, "HISS": 5.92, "HSE06, relaxed": 5.33}}, {"charge": "−1", "starting_structures": "59, of which 33 gave electrons to the conduction band and 1 trapped their charge elsewhere in the film", "hydrogen_is": "H on metal", "hydrogen": [{"nearest_O_Å": 2.468, "its_metals": "Ga at 1.60 Å (3 O), Ga at 1.97 Å (5 O)", "Bader_charge_e": -0.48}], "trapped_electrons": {"of_the_highest_filled_level": "Ga with 3 O has 17% (and gains 0.67 e), In with 3 O has 14% (and gains 0.55 e)", "closest_of_those_metals": "Ga–In at 2.60 Å, against 3.37 in the perfect film"}, "from_the_chosen_site_Å": 1.07, "film's_change": {"furthest_move": "O by 3.70 Å", "move_over_0.5_Å": "5 O and 3 Ga", "bonds_broken": "1 In–O and 3 Ga–O", "bonds_made": "3 In–O and 4 Ga–O"}, "atoms_within_3.5_Å_xyz": "H 0.00 0.00 0.00; Ga -0.07 0.08 -1.59; Ga 0.36 -1.44 1.29; O 0.82 0.28 2.31; O -0.18 -2.46 -0.27; O 0.37 1.85 -1.85; Ga 1.01 2.04 1.58; O 2.34 1.53 0.36; O 2.44 -1.38 0.48; O -1.63 -0.49 -2.34; O -1.31 -1.37 2.19; Ga -2.60 -0.26 1.29; O 1.22 -0.91 -2.48; O -0.39 3.11 0.95; Ga 2.37 -1.86 -1.37; In -2.32 2.29 0.86; O -2.99 -1.79 0.25", "H's_wavenumbers_cm⁻¹": [1762, 917, 649], "trapped_electrons'_Kohn–Sham_level_eV": {"r²SCAN": -1.16, "HSE06": -1.9, "DD-PBE0": -2.78, "HISS": -2.59, "HSE06, relaxed": -1.88}, "formation_energy_eV": {"r²SCAN": 4.32, "HSE06": 4.1, "DD-PBE0": 3.75, "HISS": 4.23, "HSE06, relaxed": 4.06}, "of_which_the_images'_correction_in_r²SCAN_eV": 0.08, "to_add_for_a_free_energy_eV": {"note": "Those two gases can't be in equilibrium together. In H₂, water sets a far lower potential for O, which wasn't calculated."}}], "level_(+1/−1)_from_the_conduction_edge_eV": {"r²SCAN": 0.48, "HSE06": 0.34, "DD-PBE0": -0.05, "HISS": 0.07, "HSE06, relaxed": 0.31}, "stable_charge_at_the_conduction_edge,_before_any_hop": {"r²SCAN": "+1", "HSE06": "+1", "DD-PBE0": "−1", "HISS": "+1", "HSE06, relaxed": "+1"}, "those_methods_agree_on_it": false, "formation_energy_of_this_site's_vacancy_with_no_H,_before_any_settling_elsewhere,_by_charge_eV": {"+2": {"r²SCAN": 3.49, "HSE06": 3.79, "DD-PBE0": 4.66, "HISS": 5.03, "HSE06, relaxed": 3.84}, "0": {"r²SCAN": 4.16, "HSE06": 4.03, "DD-PBE0": 4.09, "HISS": 4.54, "HSE06, relaxed": 4.01}}, "energy_of_filling_it_from_H₂,_for_each_H,_with_electrons_at_the_conduction_edge_eV": {"from charge 0 to +1": {"r²SCAN": -0.8, "HSE06": -0.6, "DD-PBE0": -0.24, "HISS": -0.46, "HSE06, relaxed": -0.57}, "from charge +2 to +1": {"r²SCAN": -0.13, "HSE06": -0.37, "DD-PBE0": -0.81, "HISS": -0.94, "HSE06, relaxed": -0.4}}, "notes": ["At charge −1, the film doesn't go back once the defect is undone, but in r²SCAN stays 0.20 eV over where it began."], "note_on_the_runs": "A run of rough relaxations has up to four, with the time of all and the steps of the longest.", "run_times": ["rough r²SCAN relaxations of a search, in our DFT code, 19 runs (180 atoms): 55 to 786 s each on 8 vCPUs (AMD EPYC, Intel Xeon).", "relaxations with a learned potential, and not DFT, 2 runs (180 atoms): 7 to 9 s each on one shared H100.", "rough r²SCAN relaxations of a search, in our DFT code, 28 runs (180 atoms): 274 to 3,712 s each on 4 vCPUs (AMD EPYC, Intel Xeon).", "r²SCAN relaxation and single point, in our DFT code, 5 runs (180 atoms): 255 to 815 s each on 8 vCPUs (AMD EPYC, Intel Xeon).", "single points in HSE06, DD-PBE0, HISS, with the search for lower states, in our DFT code, 2 runs (180 atoms): 44 to 53 s each on one H200.", "HSE06 relaxation and single point, in our DFT code, 2 runs (180 atoms): 26 to 29 s each on one H200.", "r²SCAN force constants by finite differences, in our DFT code, 3 runs (180 atoms): 282 to 490 s each on 8 vCPUs (AMD EPYC, Intel Xeon).", "single points in HSE06, DD-PBE0, HISS, with the search for lower states, in our DFT code, 2 runs (180 atoms): 43 to 178 s each on one H100.", "HSE06 relaxation and single point, in our DFT code, 2 runs (180 atoms): 28 to 69 s each on one H100.", "the molecule O₂ in each method, in our DFT code (2 atoms): 256 s on 8 vCPUs (AMD EPYC).", "the molecule H₂ in each method, in our DFT code (2 atoms): 149 s on 8 vCPUs (AMD EPYC).", "r²SCAN relaxation and single point, in our DFT code (180 atoms): 15 s on one H200.", "single points in r²SCAN, HSE06, DD-PBE0, HISS, with the search for lower states, in our DFT code (180 atoms): 165 s on one H100.", "single points in HSE06, with the search for lower states, in our DFT code (180 atoms): 39 s on one H200."]}